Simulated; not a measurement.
{"formula": "La4AlGe", "space_group": "F-43m", "property": "electric field gradients and quadrupole couplings", "method": {"name": "r²SCAN", "program": "dft", "known_error": "In our tests on 74 crystals, none a known magnet or with a U, 83 quadrupole couplings lay typically 10% from the measured ones, but small ones can be far off, and in four salts with nearly degenerate d orbitals Fe's Mössbauer splittings were mostly 1.6 to 3 times too large."}, "notes": ["The gradients are for atoms at rest. Vzz is the tensor's principal value of largest size. A coupling is the size of eQVzz/h, for the isotope's tabulated quadrupole moment Q (Stone, IAEA, INDC(NDS)-0833, 2021). A site's number counts its element's sites in the structure's order.", "At La1, La2, La3 and Ge, a coarser mesh of k-points may change the gradient by up to a quarter, or by 0.04 × 10²¹ V/m² where it is small.", "The gradients are those of the magnetic state, whose order, uneven filling of the orbitals or slight distortion can give a site a gradient or an asymmetry that the structure's symmetry forbids. Where it makes a site's atoms differ, the largest is given. An NQR line leaves out the hyperfine field of that order, which would split it."], "caution": "Some of these results are doubtful; see the notes after them.", "structure": {"cell": {"a": 14.482}, "sites": [["La", "16e", 0.1088, 0.1088, 0.1088], ["La", "24f", 0.314, 0, 0], ["La", "24g", 0.5524, 0.25, 0.25], ["Al", "16e", 0.3247, 0.3247, 0.3247], ["Ge", "16e", 0.8935, 0.8935, 0.8935]], "relaxed_in": "r²SCAN", "starting_structure": "a calculated one from the Alexandria database"}, "values": {"sites": {"La1": {"Vzz_1e21_V_per_m2": -10.0, "asymmetry": 0.0, "isotope": "139La", "quadrupole_coupling_size_MHz": 49.9, "highest_NQR_line_MHz": 10.7}, "La2": {"Vzz_1e21_V_per_m2": -4.83, "asymmetry": 0.71, "isotope": "139La", "quadrupole_coupling_size_MHz": 24.1, "highest_NQR_line_MHz": 4.88}, "La3": {"Vzz_1e21_V_per_m2": 8.29, "asymmetry": 0.93, "isotope": "139La", "quadrupole_coupling_size_MHz": 41.3, "highest_NQR_line_MHz": 8.03}, "Al": {"Vzz_1e21_V_per_m2": 1.27, "asymmetry": 0.0, "Vzz_axis": "along ⟨111⟩", "isotope": "27Al", "quadrupole_coupling_size_MHz": 4.52, "highest_NQR_line_MHz": 1.35}, "Ge": {"Vzz_1e21_V_per_m2": -6.32, "asymmetry": 0.0, "isotope": "73Ge", "quadrupole_coupling_size_MHz": 30.0, "highest_NQR_line_MHz": 4.99}}}, "ground_state": {"method": "r²SCAN", "program": "dft", "energy_above_hull_meV_per_atom": 100, "magnetic_order": "ferromagnetic", "kind_of_order_is_decided_in_this_method": false}, "notes_on_the_results": {"notes": ["Among the atoms of Al, Vzz lies along 4 different directions.", "By Löwdin's projections, Al's p orbital along the axis of Vzz holds 0.69 electrons, and the two across it 0.81 each on average. These counts move charge from anions to cations, so they compare only between sites with like neighbours, and to about 0.03 electron. In our tests an imbalance of under 0.2 electron followed the gradient poorly.", "Where the asymmetry is near 1, Vzz's sign and axis say little.", "The remaining notes are on the crystal's structure and ground state.", "The magnetic order is undecided, since the lowest states are too close to rank with confidence. DFT often gives a metal weak moments that the real one lacks, so this one's may not be real."]}, "run_times": {"this_property": ["r²SCAN single point with electric field gradients, 2 runs (24 atoms, spin-polarised): 1.8 min (5×5×5 k-mesh) and 5.3 min (7×7×7 k-mesh) on 16 vCPUs (Intel Xeon).", "r²SCAN single point (24 atoms, 128 k-points, spin-polarised): 2.6 min on 16 vCPUs (Intel Xeon).", "Together these used 2.6 vCPU-hours."]}}